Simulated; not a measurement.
{"series": "The hops that limit the travel of guests between the sites in zinc-blende ZnSe, at the charge +1", "what_changes": "the guest", "about": "These values are gathered from the members' own records, and the series may have further members that aren't given here. A pair of members is compared in the methods that have both. The methods disagree on it if two put it in opposite orders, each by more than any stated margin, and it's otherwise too close to tell if one is within that margin. Signs are counted likewise. A percentage is null where the mean size is within the margin. Agreement between methods doesn't show that they're right.", "quantities": [{"quantity": "the migration volume, in Å³", "methods_and_checks": ["Plane-wave PAW DFT, from supercells' stresses, with each method on its own lattice. This kind missed its check against measurements. The main methods missed five measured migration volumes, all small, by 93% of their mean size on average. Only one was in a host with a gap, germanium, where r²SCAN has the right sign but over twice the size. No saddle's anisotropy was checked. A migration volume can depend on the supercell's size, mostly in oxides and Ge. In r²SCAN a larger supercell changed 13 of 77 migration volumes by over 10% and 0.5 Å³, with a median of 19% among those. Ten of them were among the 32 in oxides, and two among the five in Ge."], "members": [{"member": "an interstitial Ag", "r²SCAN": 4.4, "HSE06": 5.2, "PBEsol": 4.4}, {"member": "an interstitial Al", "note": "In its lowest form the added Al has taken a site of Zn, and the atom between the sites is the Zn that it ousted.", "r²SCAN": 9.4, "HSE06": 9.7, "PBEsol": 7.0}, {"member": "an interstitial As", "r²SCAN": -0.3, "HSE06": -1.3, "PBEsol": -2.8}, {"member": "an interstitial B", "r²SCAN": 10.3, "HSE06": 11.6, "PBEsol": 10.5}, {"member": "an interstitial Br", "note": "The atom that moves most is Se.", "r²SCAN": -1.7, "HSE06": -1.3, "PBEsol": -1.5}, {"member": "an interstitial Cl", "note": "The atom that moves most is Se.", "r²SCAN": -0.3, "HSE06": 0.0, "PBEsol": 0.7}, {"member": "an interstitial Co", "r²SCAN": 7.1, "HSE06": 7.3, "PBEsol": 7.3}, {"member": "an interstitial Cr", "r²SCAN": 4.9, "HSE06": 4.5, "PBEsol": 5.3}, {"member": "an interstitial Cu", "r²SCAN": -2.5, "HSE06": -3.2, "PBEsol": -2.3}, {"member": "an interstitial Ga", "r²SCAN": 5.0, "HSE06": 5.0, "PBEsol": 4.4}, {"member": "an interstitial H", "r²SCAN": -6.2, "HSE06": -6.7, "PBEsol": -6.1}, {"member": "an interstitial In", "note": "In its lowest form the added In has taken a site of Zn, and the atom between the sites is the Zn that it ousted.", "r²SCAN": 1.6, "HSE06": 1.6, "PBEsol": 0.1}, {"member": "an interstitial K", "r²SCAN": -1.7, "DD-r²SCAN": -1.5}, {"member": "an interstitial Li", "r²SCAN": 1.7, "HSE06": 1.6, "PBEsol": 1.7}, {"member": "an interstitial Mn", "note": "In its lowest form the added Mn has taken a site of Zn, and the atom between the sites is the Zn that it ousted.", "r²SCAN": 5.1, "HSE06": 4.6, "PBEsol": 5.7}, {"member": "an interstitial Na", "r²SCAN": 6.4, "HSE06": 6.7, "PBEsol": 5.9}, {"member": "an interstitial P", "r²SCAN": -0.3, "HSE06": 0.1, "PBEsol": -1.6}, {"member": "an interstitial Sb", "note": "The atom that moves most is Zn.", "r²SCAN": -4.3, "HSE06": -3.7, "PBEsol": -5.4}], "agreement": {"margin": 0.7, "all methods": {"on_each_member's_sign": {"agree": 14, "disagree": 0, "too_close_to_tell": 4}, "on_each_pair's_order": {"agree": 115, "disagree": 1, "too_close_to_tell": 20}}, "HSE06 against r²SCAN": {"on_each_member's_sign": {"agree": 14, "disagree": 0, "too_close_to_tell": 3}, "on_each_pair's_order": {"agree": 123, "disagree": 0, "too_close_to_tell": 13}, "mean_difference": 0.0824, "mean_absolute_difference_as_percent_of_the_mean_size": 10.9, "mean_absolute_difference_in_changes_between_members_as_percent_of_their_mean_size": 12.0}, "PBEsol against r²SCAN": {"on_each_member's_sign": {"agree": 13, "disagree": 0, "too_close_to_tell": 4}, "on_each_pair's_order": {"agree": 116, "disagree": 1, "too_close_to_tell": 19}, "mean_difference": -0.412, "mean_absolute_difference_as_percent_of_the_mean_size": 17.9, "mean_absolute_difference_in_changes_between_members_as_percent_of_their_mean_size": 20.4}}}]}